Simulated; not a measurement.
{"formula": "Nb3CP", "space_group": "Cmcm", "property": "optical response and colour of a metal", "method": {"name": "r²SCAN", "program": "dft", "known_error": "In our tests on 21 metals, its reflectance near 633 nm missed the measured one by 4 percentage points in the median, but by 19 to 28 in copper, TiN and AuAl₂, and in an earlier test by 38 in VN."}, "notes": ["The spectrum is that of independent particles, without local fields or spin–orbit coupling. The free electrons' damping isn't calculated, but taken as 0.1 eV. The transitions between bands are smeared by 0.1 eV, and their lifetimes, which would smooth peaks and dips, are left out.", "A reflectance is a flat surface's at normal incidence, and the colour is that of its mirror reflection in daylight. They and ε are means over polarisations. The film is free-standing and has that mean ε, and the sunlight is AM1.5G. The sphere is far smaller than the wavelength, and a value for a range is a mean over photon energy.", "The lowest plasmon is taken as the first energy at which ε₁ rises through zero with an ε₂ under 2, or under 5 if that zero is sharp. The strongest peak of energy loss can lie far higher. Over 8 eV ε₁ often grazes zero, so the plasmon can be many eV wide, and another zero could have counted. Its energy hasn't been tested against measurement."], "values": {"unscreened_plasma_energy_of_free_electrons_eV": 4.49, "least_unscreened_plasma_energy_over_polarisations_eV": 3.46, "polarisation_of_plasmon_and_onset": "along c", "lowest_plasmon_eV": 21.09, "interband_onset_eV": null, "reflectance_percent": {"450 nm": 52, "550 nm": 53, "633 nm": 53, "650 nm": 53}, "permittivity_at_633_nm": {"ε1": 1.5, "ε2": 20}, "interband_ε2": {"0.5 eV": 87, "0.75 eV": 54, "1 eV": 44, "1.25 eV": 34, "1.5 eV": 23, "2 eV": 20, "3 eV": 16, "5 eV": 11}, "colour_CIELAB": {"L*": 78, "a*": 0, "b*": 1, "C*": 1}, "sunlight_absorbed_by_an_opaque_piece_percent": 39, "daylight_through_a_10_nm_film_percent": 22, "width_of_hyperbolic_range_eV": 0.0, "absorption_of_a_small_sphere_in_water_um2_per_um3": {"400 to 700 nm": 14, "700 to 1350 nm": 5.0}, "mean_interband_ε2_from_800_to_2500_nm": 45}, "structure": {"cell": {"a": 3.341, "b": 10.472, "c": 8.062}, "sites": [["Nb", "4c", 0, 0.0697, 0.25], ["Nb", "8f", 0, 0.364, 0.0586], ["C", "4a", 0, 0, 0], ["P", "4c", 0, 0.745, 0.25]], "relaxed_in": "r²SCAN", "starting_structure": "a calculated one, made by putting other elements into a structure from the Materials Project or the Crystallography Open Database and relaxing it with the learned potential PET-OMat"}, "ground_state": {"method": "r²SCAN", "program": "dft", "energy_above_hull_meV_per_atom": 13, "magnetic_order": "none"}, "notes_on_the_results": {"notes": ["The free electrons' plasma energy is 4.49 eV (4.1 along a, 3.5 along b and 5.6 along c). The plasmon is given for light polarised along c, where the crystal conducts best. That polarisation's ε₁ first rises through zero at 2.03 eV, but with an ε₂ of 18 that is too damped to count as a plasmon. The lowest zero that is sharp, or has little loss, is the plasmon at 21.09 eV.", "For light polarised along c, the ε₂ of the transitions between bands is already over 1 at 0.3 eV, the lowest energy that is looked at, so no onset is given. A clear window, in which it stays under 1 just above the plasmon, is looked for only where the plasmon lies under 5 eV.", "At 633 nm, by axis, ε is 3.6 + 22i along a, 1.7 + 21i along b and −0.85 + 18i along c.", "The absorption of a small sphere of it in water has no strong, clear peak between 0.5 and 5 eV, but rises to 42 μm² per μm³ by 5 eV. The sphere's plasmon needs ε₁ near −3.5 and a small ε₂.", "From 2.55 eV to 3.85 eV, ε₁ is negative for one polarisation and positive for another, and that is the widest of several such stretches. But to count as hyperbolic it has to be larger in size than ε₂ in both, and no such range is 0.05 eV wide. Within that stretch it comes nearest at 2.83 eV, where ε is −2.2 + 19i along a, −0.19 + 16i along b and 1.9 + 17i along c."]}, "run_times": {"this_property": ["r²SCAN single point with independent-particle optics (10 atoms, 432 k-points, 216-point k-mesh for the optics, 124 bands, k·p interpolation between the k-points): 84 s on 4 vCPUs (AMD EPYC)."]}}